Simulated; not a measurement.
{"formula": "PdSe2", "space_group": "Pbca", "property": "relaxed structure and ground state", "method": {"name": "revPBE", "program": "dft", "in_general": "The crystal is relaxed with density functional theory in a plane-wave PAW code, using revPBE, a GGA functional, with spin. DFT starts from a learned potential's guess (PET-MAD or PET-OMat) where that lies near the starting structure, and from the starting structure too where the guess goes far. A few collinear magnetic orders are tried wherever a moment survives, and the relaxation keeps the starting symmetry unless such an order lowers it. All this is at 0 K, for perfectly ordered crystals, without zero-point energy, spin–orbit coupling, a Hubbard U or long-range dispersion forces."}, "caution": "Some of these results are doubtful; see the notes after them.", "structure": {"cell": {"a": 5.791, "b": 5.956, "c": 13.981}, "sites": [["Pd", "4a", 0, 0, 0], ["Se", "8c", 0.1108, 0.1197, 0.447]], "relaxed_in": "revPBE", "starting_structure": "a measured one from the Crystallography Open Database", "before_relaxation": {"space_group": "Pbca", "cell": {"a": 5.72, "b": 5.8, "c": 7.67}, "sites": [["Pd", "4a", 0, 0, 0], ["Se", "8c", 0.11, 0.12, 0.41]]}}, "values": {"volume_Å3_per_atom": 40.19, "density_g_per_cm3": 3.64, "formation_energy_eV_per_atom": -0.278, "band_gap_eV": 1.27, "least_direct_gap_eV": 1.43, "magnetic_order": "none"}, "measured": ["The calculation began from the structure of COD 1539273 (Naturwissenschaften 44, 229, 1957)."], "notes_on_the_results": {"notes": ["Relaxed PdSe₂: space group Pbca, 12 atoms in the primitive cell, 40.19 Å³ per atom, 3.64 g/cm³", "Neighbours: Pd has 4 Se (2 at 2.47 and 2 at 2.48 Å) [PdSe₄ square, angles 86 to 94°]. Se has 1 Se at 2.42 Å and 2 Pd at 2.47 and 2.48 Å.", "The strongest bonds, judged by their lengths, form layers, and the shortest contact between those is Se–Se at 6.22 Å.", "DFT ends in this structure from a learned potential's guess, which lay near the starting structure.", "Formation energy: −0.278 eV per atom, from fcc Pd (space group Fm-3m, ferromagnetic in revPBE, unlike the real metal) and trigonal Se (space group P3_121).", "Magnetism: no moments survive from a start with parallel spins.", "Band gap (revPBE): 1.27 eV, indirect, from a point near k = (0.35, 0, 0) to a point near k = (0.35, 0.46, 0.01). The least direct gap is 1.43 eV, at a point near k = (0.35, 0, 0). Here k is in the reciprocal axes of the conventional cell."], "on_the_method": {"caveats": ["Its layers, chains or molecules are all but unbound in this functional, so its volume probably depends on where the relaxation stopped."]}}, "run_times": {"this_calculation": ["revPBE single point (12 atoms, 36 k-points, spin-polarised): 12 s on 4 vCPUs (AMD EPYC).", "revPBE relaxation, unconverged (12 atoms, 72 k-points, 30 steps): 5.1 min on 4 vCPUs (AMD EPYC).", "revPBE relaxation (12 atoms, 48 k-points, 2 steps): 40 s on 4 vCPUs (Intel Xeon).", "revPBE relaxation (12 atoms, 80 k-points, 2 steps): 8 s on 16 vCPUs (AMD EPYC).", "revPBE single point with band energies, 5 runs (12 atoms, 18 k-points): from 12 s (bands at 20 k-points) to 23 s (bands at 49 k-points) on 4 vCPUs (AMD EPYC), summing to 82 s.", "Together these used 31 vCPU-minutes."]}}